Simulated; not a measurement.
{"formula": "Sr5O(AsO4)3", "space_group": "P6_3/m", "property": "relaxed structure and formation energy", "method": {"name": "r²SCAN", "program": "dft", "known_error": "On oxides and halides in our tests, it missed measured formation enthalpies by 0.07 eV per atom and volumes by 1% on average. Its competing phases and elements may have used any of our builds. Put on one zero, their energies agreed within 0.13 meV per atom in nine of ten, but about one magnetic run in fifty ended in another state."}, "notes": ["A learned potential took the relaxation's first steps, and DFT finished it. No distortion of lower symmetry was looked for, except any that an order of spins or orbitals brings, so the crystal may be unstable against one.", "The hull is built from a list of measured and predicted phases of these elements, in the same method. Most of those were relaxed by a learned potential and then loosely by DFT, which in a few left the potential's cell as it was.", "A label such as Sr1 counts that element's sites, in the structure's order.", "The formation energy is relative to fcc Sr (ferromagnetic in r²SCAN, unlike the real metal; the moments lower that metal by about 8 meV per Sr atom), black As (not its usual form) and O₂ molecules.", "Our list of phases has no other structure of this formula, so none was compared.", "Where the moments lie on non-metals, the gap in r²SCAN can be far narrower than a hybrid functional's.", "r²SCAN can choose the wrong magnetic order, or give one to a crystal that really has none."], "values": {"formation_energy_eV_per_atom": -2.469, "energy_above_hull_meV_per_atom": 21, "cohesive_energy_eV_per_atom": 5.06, "band_gap_eV": 1.93, "gap_is_direct": true, "least_direct_gap_eV": 1.93, "density_g_per_cm3": 4.45, "volume_Å3_per_atom": 15.49, "magnetic_order": "antiferromagnetic", "kind_of_order_is_decided_in_this_method": true, "net_moment_μB_per_formula_unit": 0.0, "dimensions_of_bonding": 3, "is_polar": false, "nearest_neighbours_Å": {"As–O": 1.69, "Sr–O": 2.5}, "neighbours": {"Sr1": "9 O (3 at 2.57, 3 at 2.61 and 3 at 2.95 Å)", "Sr2": "7 O at 2.50 to 2.84 Å [distorted SrO₇ pentagonal bipyramid]", "As": "4 O (3 at 1.69 and 1 at 1.70 Å) [AsO₄ tetrahedron]", "O1": "3 Sr at 2.53 Å", "O2 and O3": "1 As at 1.69 to 1.70 Å and 3 Sr at 2.50 to 2.84 Å", "O4": "1 As at 1.69 Å and 3 Sr (1 at 2.51, 1 at 2.68 and 1 at 2.95 Å)"}, "shortest_distances_of_other_pairs_Å": {"Sr–Sr": 3.69}, "lowest_mixture_of_other_formulas": [{"formula": "Sr3(AsO4)2", "space_group": "R-3m", "share_of_atoms": 0.619, "formation_energy_eV_per_atom": -2.519, "structure_is_from": "the Materials Project"}, {"formula": "Sr5(AsO4)3(O2)", "space_group": "P6_3/m", "share_of_atoms": 0.349, "formation_energy_eV_per_atom": -2.394, "structure_is_by_analogy": true}, {"formula": "SrO", "space_group": "Fm-3m", "share_of_atoms": 0.032, "formation_energy_eV_per_atom": -2.976, "structure_is_from": "the Materials Project"}], "energy_above_that_mixture_meV_per_atom": 21}, "structure": {"cell": {"a": 10.063, "c": 7.419}, "sites": [["Sr", "4f", "1/3", "2/3", 0.001], ["Sr", "6h", 0.0101, 0.2562, 0.25], ["As", "6h", 0.4, 0.3672, 0.25], ["O", "2a", 0, 0, 0.25], ["O", "6h", 0.1595, 0.6746, 0.25], ["O", "6h", 0.5327, 0.1272, 0.25], ["O", "12i", 0.0934, 0.3454, 0.5668]], "relaxed_in": "r²SCAN", "before_relaxation": {"source": "a calculated one from the Alexandria database", "space_group": "P6_3/m", "cell": {"a": 10.22, "c": 7.49}, "sites": [["Sr", "4f", "1/3", "2/3", 0.0007], ["Sr", "6h", 0.006, 0.2541, 0.25], ["As", "6h", 0.3983, 0.3675, 0.25], ["O", "2a", 0, 0, 0.25], ["O", "6h", 0.1621, 0.6762, 0.25], ["O", "6h", 0.5333, 0.127, 0.25], ["O", "12i", 0.0922, 0.3433, 0.5659]]}}, "notes_on_the_results": {"notes": ["Through its 9 O, Sr1 shares faces with 2 Sr, edges with 6 Sr and 3 As, and corners with 3 As. Through its 7 O, Sr2 shares edges with 4 Sr and 1 As, and corners with 6 Sr and 4 As. Through its 4 O, As shares edges with 3 Sr, and corners with 6 Sr.", "The band gap is direct, at A."]}, "run_times": {"relaxation_and_ground_state": ["The learned potential PET-MAD, first guess at the structure, which DFT may not use (42 atoms): 19 s on 4 vCPUs (AMD EPYC).", "r²SCAN single point, 8 runs (spin-polarised): from 6 s (42 atoms, 16 k-points, light settings) to 21 s (42 atoms, 80 k-points) on 16 vCPUs, summing to 1.8 min.", "r²SCAN single point, 3 runs (42 atoms, 12 k-points, light settings): from 18 s to 35 s (spin-polarised) on 4 vCPUs (Intel Xeon), summing to 80 s.", "r²SCAN relaxation (42 atoms, 3×3×3 k-mesh, spin-polarised, 6 steps): 15 s on 16 vCPUs (AMD EPYC).", "r²SCAN single point with band energies, 2 runs (42 atoms, 80 k-points, spin-polarised): 29 s (bands at 3 k-points) and 51 s (bands at 29 k-points) on 16 vCPUs (AMD EPYC).", "Together these used 61 vCPU-minutes."]}}